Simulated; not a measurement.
{"formula": "LuNi", "space_group": "Pnma", "property": "relaxed structure and formation energy", "method": {"name": "r²SCAN", "program": "dft", "known_error": "On alloys and other crystals with few anions or none in our tests, it missed measured formation enthalpies by 0.05 eV per atom and volumes by 1.5% on average. Its competing phases and elements may have used one too. Put on one zero, their energies agreed within 0.13 meV per atom in nine of ten, but about one magnetic run in fifty ended in another state."}, "notes": ["A learned potential took the relaxation's first steps, and DFT finished it. No distortion of lower symmetry was looked for, except any that an order of spins or orbitals brings, so the crystal may be unstable against one.", "The hull is built from a list of measured and predicted phases of these elements, in the same method. Most of those were relaxed by a learned potential and then loosely by DFT, which in a few left the potential's cell as it was.", "In our tests the cohesive energies of 22 transition metals missed by 0.4 eV per atom on average, and a compound carries its elements' errors in proportion.", "The states at the Fermi level are averaged over about 0.1 eV.", "The relaxed crystal is itself among the listed phases, one from the Materials Project."], "structure": {"cell": {"a": 6.919, "b": 4.011, "c": 5.31}, "sites": [["Lu", "4c", 0.1795, 0.25, 0.1317], ["Ni", "4c", 0.0361, 0.25, 0.6252]], "relaxed_in": "r²SCAN", "before_relaxation": {"source": "a calculated one from the Materials Project", "space_group": "Pnma", "cell": {"a": 6.887, "b": 4.015, "c": 5.297}, "sites": [["Lu", "4c", 0.1798, 0.25, 0.1321], ["Ni", "4c", 0.0355, 0.25, 0.626]]}}, "values": {"formation_energy_eV_per_atom": -0.453, "energy_above_hull_meV_per_atom": 0, "cohesive_energy_eV_per_atom": 4.94, "band_gap_eV": 0.0, "states_at_fermi_level_per_eV_per_atom": 0.58, "unenhanced_sommerfeld_coefficient_mJ_per_K2_per_mol_of_atoms": 1.37, "density_g_per_cm3": 10.53, "volume_Å3_per_atom": 18.42, "magnetic_order": "none", "dimensions_of_bonding": 3, "is_polar": false, "nearest_neighbours_Å": {"Ni–Ni": 2.46, "Lu–Ni": 2.8}, "neighbours": {"Lu": "7 Ni at 2.80 to 2.87 Å and 6 Lu (4 at 3.47 and 2 at 3.49 Å)", "Ni": "2 Ni at 2.46 Å (109° apart) and 7 Lu at 2.80 to 2.87 Å"}, "lowest_mixture_of_other_formulas": [{"formula": "Lu3Ni2", "space_group": "C2/m", "share_of_atoms": 0.625, "formation_energy_eV_per_atom": -0.371, "structure_is_by_analogy": true}, {"formula": "LuNi2", "space_group": "Fd-3m", "share_of_atoms": 0.375, "formation_energy_eV_per_atom": -0.464, "structure_is_from": "the Materials Project"}], "energy_above_that_mixture_meV_per_atom": -48}, "measured": ["The measured enthalpy of formation is −0.49 ± 0.023 eV per atom, by high-temperature direct synthesis calorimetry, taken here to be of the form with space group Pnma (Guo and Kleppa, Journal of Alloys and Compounds, 1998).", "A measured enthalpy of formation is usually for about 298 K, and from the elements in their standard states. It includes zero-point motion and the heat that the compound and its elements take up from 0 K, which a calculated formation energy leaves out.", "Measured: formation enthalpy -95 kJ/mol (give or take 0.023, by high-temperature direct synthesis calorimetry).", "Measured: formation enthalpy -94.59 kJ/mol (powder, high-temperature direct synthesis calorimetry)."], "notes_on_the_results": {"notes": ["The formation energy is relative to hcp Lu (ferromagnetic in r²SCAN, unlike the real metal; the moments lower it by about 25 meV per atom) and ferromagnetic fcc Ni.", "Another structure of this formula, one built by analogy with a form of TbNi, in space group Cmcm, lies 4 meV per atom above the crystal, which counts as a tie, and has nearly the same volume.", "No lower state came from starting with parallel or opposed spins."]}, "run_times": {"relaxation_and_ground_state": ["r²SCAN single point, 10 runs (8 atoms): from 15 s (224 k-points, light settings) to 41 s (224 k-points, spin-polarised, light settings) on 4 vCPUs (AMD EPYC), summing to 4.6 min.", "r²SCAN single point, 2 runs (16 atoms, 128 k-points, spin-polarised, light settings): 14 to 16 s each on 16 vCPUs (AMD EPYC).", "r²SCAN relaxation (8 atoms, 280 k-points, 6 steps): 14 s on 16 vCPUs (AMD EPYC).", "r²SCAN single point with band energies (8 atoms, 280 k-points, bands at 256 k-points): 11 s on 16 vCPUs (AMD EPYC).", "Together these used 33 vCPU-minutes."]}}